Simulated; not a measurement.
{"formula": "GdAl2Si2", "space_group": "P-3m1", "property": "optical response and colour of a metal", "method": {"name": "r²SCAN", "program": "dft", "known_error": "In our tests on 21 metals, its reflectance near 633 nm missed the measured one by 4 percentage points in the median, but by 19 to 28 in copper, TiN and AuAl₂, and in an earlier test by 38 in VN."}, "notes": ["The spectrum is that of independent particles, without local fields or spin–orbit coupling. The free electrons' damping isn't calculated, but taken as 0.1 eV. The transitions between bands are smeared by 0.1 eV, and their lifetimes, which would smooth peaks and dips, are left out.", "A reflectance is a flat surface's at normal incidence, and the colour is that of its mirror reflection in daylight. They and ε are means over polarisations. The film is free-standing and has that mean ε, and the sunlight is AM1.5G. The sphere is far smaller than the wavelength, and a value for a range is a mean over photon energy.", "These are the figures of the magnetic order that is given, and can change much with that order. The plasma energy and colour can be far off if the moments are false. r²SCAN misplaces the f levels of Gd, so the transitions from or to them are unreliable.", "The lowest plasmon is taken as the first energy at which ε₁ rises through zero with an ε₂ under 2, or under 5 if that zero is sharp. The strongest peak of energy loss can lie far higher. Over 8 eV ε₁ often grazes zero, so the plasmon can be many eV wide, and another zero could have counted. Its energy hasn't been tested against measurement.", "The remaining notes are on the crystal's structure and ground state.", "r²SCAN can choose the wrong magnetic order in a metal."], "caution": "The crystal's structure or ground state is in some doubt; see the notes after the results.", "values": {"unscreened_plasma_energy_of_free_electrons_eV": 4.43, "least_unscreened_plasma_energy_over_polarisations_eV": 1.84, "polarisation_of_plasmon_and_onset": "across c", "lowest_plasmon_eV": 15.47, "interband_onset_eV": null, "reflectance_percent": {"450 nm": 49, "550 nm": 46, "633 nm": 47, "650 nm": 47}, "permittivity_at_633_nm": {"ε1": 8.4, "ε2": 18}, "interband_ε2": {"0.5 eV": 15, "0.75 eV": 21, "1 eV": 15, "1.25 eV": 13, "1.5 eV": 14, "2 eV": 17, "3 eV": 17, "5 eV": 12}, "colour_CIELAB": {"L*": 74, "a*": 1, "b*": -2, "C*": 3}, "sunlight_absorbed_by_an_opaque_piece_percent": 49, "daylight_through_a_10_nm_film_percent": 25, "width_of_hyperbolic_range_eV": 0.21, "absorption_of_a_small_sphere_in_water_um2_per_um3": {"400 to 700 nm": 12, "700 to 1350 nm": 6.7}, "mean_interband_ε2_from_800_to_2500_nm": 16}, "structure": {"cell": {"a": 4.185, "c": 6.676}, "sites": [["Gd", "1a", 0, 0, 0], ["Al", "2d", "1/3", "2/3", 0.359], ["Si", "2d", "1/3", "2/3", 0.737]], "relaxed_in": "r²SCAN", "starting_structure": "a measured one from the Crystallography Open Database"}, "ground_state": {"method": "r²SCAN", "program": "dft", "energy_above_hull_meV_per_atom": 0, "magnetic_order": "ferromagnetic", "kind_of_order_is_decided_in_this_method": false}, "notes_on_the_results": {"notes": ["The free electrons' plasma energy is 4.43 eV (5.3 across c and 1.8 along c). The plasmon is given for light polarised across c, where the crystal conducts best. That polarisation's ε₁ first rises through zero at 1.33 eV, but with an ε₂ of 13 that is too damped to count as a plasmon. The lowest zero that is sharp, or has little loss, is the plasmon at 15.47 eV.", "Up to 8 eV, the mean ε₂ of the transitions between bands has local peaks of 21 at 0.7 eV, 19 at 2.7 eV and 18 at 3.8 eV. For light polarised across c, the ε₂ of the transitions between bands is already over 1 at 0.3 eV, the lowest energy that is looked at, so no onset is given. A clear window, in which it stays under 1 just above the plasmon, is looked for only where the plasmon lies under 5 eV.", "At 633 nm, depending on the polarisation, it reflects 46% across c and 49% along c, a contrast of 3 points.", "The absorption of a small sphere of it in water has no strong, clear peak between 0.5 and 5 eV, but rises to 41 μm² per μm³ by 5 eV. The sphere's plasmon needs ε₁ near −3.5 and a small ε₂.", "From 0.33 eV to 0.54 eV the crystal is hyperbolic: ε₁ is negative for one polarisation and positive for another, and in both larger in size than ε₂. The loss matters least at 0.40 eV, where ε is −138 + 54i across c and 26 + 17i along c. Its lower end is set by the positive ε₁, and just beyond it ε is 14 + 16i along c. Its upper end is set by the positive ε₁, and just beyond it ε is 28 + 28i along c.", "The remaining notes are on the crystal's structure and ground state.", "The magnetic order is undecided, since the lowest states are too close to rank with confidence."]}, "run_times": {"this_property": ["r²SCAN single point with independent-particle optics (5 atoms, 1,152 k-points, 42 empty bands, spin-polarised): 26 min on 4 vCPUs (AMD EPYC)."]}}